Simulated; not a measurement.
{"formula": "Sr2ScSbO6", "space_group": "P2_1/c", "property": "point defect", "of": {"defect": "Sr on Sc's site"}, "method": {"name": "HSE06 supercell at one k-point, with the atoms held where r²SCAN left them after a search in PBEsol, and corrected for its size", "program": "VASP 6.6.1, with our DFT code for the band gap and the permittivities, and pydefect 0.10.1 for the correction", "known_error": "This sort of defect wasn't checked systematically, but donors' levels deeper than 0.1 eV were 0.3 eV from measured ones on average, and anion vacancies' 0.5 eV; it binds localised holes less deeply than our study in r²SCAN, by up to 2 eV in the widest gaps."}, "notes": ["Charges from +3 to −1 were calculated, in a supercell of 80 atoms whose images lie 11.4 Å apart. There, at one mean-value k-point, away from Γ, VASP relaxed 16 defect structures with PBEsol, and then, with r²SCAN, the best at each charge that the defect held. A relaxation stops, often at its first step in the second functional, once it is predicted to gain under 4 meV more in the first or 8 meV in the second, and that gain is counted. One that runs out of steps may have up to 50 meV left. The size correction (after Kumagai and Oba) uses a static permittivity of 18 to 21 by axis.", "VASP then ran HSE06 on three of the defect's structures and on the perfect cell, with the atoms held. Those are the states that were stable in r²SCAN or might become so, and the hybrid hasn't tested any other charge. The valence-band top is the perfect cell's highest level, moved by r²SCAN's step from its k-point to the true top, and the gap of 5.7 eV is HSE06's by our DFT code. These values leave out spin–orbit coupling, which hardly changes the ground state's gap.", "This Sr has no valence electron left to give once the defect's charge is −1, so at +1 the further holes are on the host's atoms. Only the nearest neighbours are listed, so longer bonds may be left out.", "The remaining notes are on the crystal's structure and ground state.", "The gap in r²SCAN is typically 20 to 30% too narrow, by our tests."], "caution": "Some of these results are doubtful; see the notes after them.", "values": {"host_band_gap_eV": 5.71, "stable_charges": [1, 0, -1], "further_charges_may_be_stable": true, "transition_levels": [{"charges": "+1/0", "above_valence_band_eV": 0.2, "below_conduction_band_eV": 5.51}, {"charges": "0/-1", "above_valence_band_eV": 0.79, "below_conduction_band_eV": 4.92}]}, "structure": {"cell": {"a": 5.7, "b": 5.689, "c": 9.848, "beta": 125.3}, "sites": [["Sr", "4e", 0.254, 0.0167, 0.7503], ["Sc", "2a", 0, 0, 0], ["Sb", "2d", 0.5, 0, 0.5], ["O", "4e", 0.2001, 0.0074, 0.2568], ["O", "4e", 0.2641, 0.7212, 0.0296], ["O", "4e", 0.3098, 0.2333, 0.0297]], "relaxed_in": "r²SCAN", "starting_structure": "a calculated one from the Materials Project"}, "ground_state": {"method": "r²SCAN", "program": "our DFT code", "energy_above_hull_meV_per_atom": 0, "magnetic_order": "none"}, "notes_on_the_results": {"notes": ["As the Fermi level rises through the gap, the defect's charge goes from +1 to 0, then −1. (+1/0) lies 0.20 eV above the valence-band top and 5.51 eV below the conduction-band bottom. (0/−1) lies 0.79 eV above the valence-band top and 4.92 eV below the conduction-band bottom.", "Counting from the valence-band top, the study from r²SCAN's energies, in the same gap, has (0/−1) at 1.23 eV. That study's energy at a charge of 0 isn't plain r²SCAN's, whose self-interaction tends to spread a carrier. The trapped hole's energy is taken from its orbital, as calculated in the same structure without that carrier.", "At a charge of −1, it has 6 O at 2.29 Å, where Sc had 6 O at 2.09 Å. At a charge of 0, with one unpaired electron and 88% of the atoms' spin on two O, it has 6 O at 2.28 to 2.37 Å, where Sc had 6 O at 2.09 Å. At a charge of +1, it has 6 O at 2.21 to 2.36 Å, where Sc had 6 O at 2.09 Å, and one O atom has moved 1.5 Å off its site, and two O have formed a bond of 1.51 Å.", "At a charge of +1, HSE06 leaves a force of 1.1 eV/Å, net of any in the perfect cell, on an atom, so that state might gain up to some tenths of an eV by relaxing. With self-interaction taken out, the study in r²SCAN traps a hole 1.23 eV from the valence-band top, at a charge of 0. Methods can differ by half an eV or more on such a carrier, even on one structure.", "No starting structure put a second hole into the first one's distortion, so a state with two may lie lower than any here, which would deepen its level or add one.", "In the study in r²SCAN, the last hole at a charge of +1 is bound hardly more deeply, if at all, than one that traps itself in the perfect crystal, which gains 0.47 eV with its self-interaction avoided. So it may belong or pass to the host, and that charge may not be stable. HSE06 often makes so wide a gap too narrow, by a few tenths of an eV or, in the widest, by over 2 eV, so levels may lie further from one edge or both than is given, and one just inside the true gap may be missed."]}, "run_times": {"this_property": ["Our DFT code, r²SCAN single point (20 atoms, 36 k-points): 11 s on 4 vCPUs (Intel Xeon 6975P-C).", "Our DFT code, HSE06 single point with band energies (20 atoms, 24 k-points, bands at 3 k-points): 95 s on 16 vCPUs (Intel Xeon).", "Our DFT code, r²SCAN single point with band energies (20 atoms, 80 k-points, bands at 4 k-points): 30 s on 4 vCPUs (Intel Xeon).", "Our DFT code, r²SCAN DFPT Γ-point phonons, permittivity and Born charges with their ground state (20 atoms, 36 k-points, further k-points of its own for the field's response): 43 s on 16 vCPUs (AMD EPYC).", "pydefect, finite-size charge corrections, 22 runs: 2 to 4 s each on 4 vCPUs, summing to 49 s.", "Its runs, timed or not, include those on the perfect crystal, and the semilocal search for the defect's structures."]}}